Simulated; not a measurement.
{"formula": "Cs2HfMo3O12", "space_group": "C2/c", "property": "orbital make-up of the electronic states", "method": {"name": "r²SCAN, with Löwdin's projections of the states", "program": "our DFT code", "known_error": "In our tests on 61 crystals, our DFT code and VASP agreed within 0.05 eV on a centre and 1 point on a share nine times in ten, but another choice of orbitals often changes a share by 10 to 60% of itself, and typically moves a centre by 0.1 eV, or by 0.3 for an early metal's d and 0.7 for a metal's p."}, "notes": ["Our DFT code projects the states on free atoms' orbitals, made orthogonal by Löwdin's method, and our own script averages over energy, so counts and shares are approximate.", "A shell's centre is the mean energy of the middle 80% of its filled states, over all its element's atoms, and its marks are the means around their 10% and 90% points. Its count includes its share of the bonds, so a formally empty shell has one too.", "What a shell has below the lowest energy that is counted, as in the 2s bands of N, O and F, is left out, so its count can be short.", "Energies are from the valence-band top, and states are counted down to −12 eV, or −17 for Cs 5p. A shell may have gaps between its marks, so its centre is a mean and needn't be a level. Weight in a distant band can pull a mark far out, and the centre too.", "The shares of the highest filled and the lowest empty state are means over any states that are degenerate with them. Those within 0.3 eV can differ, since a flatter band nearby can outweigh that state.", "The rest of the states lies in shells that aren't named, such as most elements' outer s, or in no orbital, as between the atoms. Most metals' empty p shells aren't projected on, so their neighbours' counts and shares take in part of that weight.", "The empty d shell of Cs isn't projected on, so the other atoms' shares take in part of that weight.", "These states are calculated without spin–orbit coupling, which would split Cs 5p and Hf 5d.", "The remaining notes are on the crystal's structure and ground state.", "In a wide-gap oxide of Ti, V, Nb, Ta, Mo or W, the gap in r²SCAN is typically 0 to 15% below the measured edge of absorption, by our tests."], "values": {"filled_shells": {"Cs 5p": {"electrons_per_atom": 6.0, "centre_eV": -5.42, "lower_mark_eV": -5.5, "upper_mark_eV": -4.4}, "Hf 5d": {"electrons_per_atom": 1.6, "centre_eV": -3.02, "lower_mark_eV": -4.5, "upper_mark_eV": -1.3}, "Mo 4d": {"electrons_per_atom": 3.4, "centre_eV": -3.36, "lower_mark_eV": -4.4, "upper_mark_eV": -2.3}, "O 2p": {"electrons_per_atom": 4.8, "centre_eV": -1.72, "lower_mark_eV": -3.9, "upper_mark_eV": -0.2}}, "shares_within_0.3_eV_of_the_valence_band_top_percent": {"O 2p": 97, "the rest": 2}, "shares_within_0.3_eV_of_the_conduction_band_bottom_percent": {"Mo 4d": 51, "O 2p": 28, "Hf 5d": 15, "the rest": 5}, "shares_of_the_highest_filled_state_percent": {"O 2p": 98, "the rest": 2}, "shares_of_the_lowest_empty_state_percent": {"Mo 4d": 51, "O 2p": 23, "Hf 5d": 20, "the rest": 6}}, "structure": {"cell": {"a": 19.428, "b": 6.987, "c": 10.799, "beta": 105.46}, "sites": [["Cs", "8f", 0.1665, 0.4666, 0.065], ["Hf", "4a", 0, 0, 0], ["Mo", "4e", 0, 0.613, 0.25], ["Mo", "8f", 0.1306, 0.096, 0.3201], ["O", "8f", 0.0104, 0.2407, 0.8928], ["O", "8f", 0.0741, 0.4689, 0.2693], ["O", "8f", 0.0766, 0.1392, 0.4319], ["O", "8f", 0.0806, 0.0986, 0.1515], ["O", "8f", 0.1657, 0.1306, 0.8532], ["O", "8f", 0.2032, 0.2474, 0.3469]], "relaxed_in": "r²SCAN", "starting_structure": "a calculated one from the Open Quantum Materials Database"}, "ground_state": {"method": "r²SCAN", "program": "our DFT code", "energy_above_hull_meV_per_atom": 0, "magnetic_order": "none"}, "notes_on_the_results": {"notes": ["The highest energy at which Cs 5p holds most of the states is −5.27 eV, and the next band begins 0.55 eV above that."]}, "run_times": {"this_property": ["Our DFT code, r²SCAN single point with density of states (36 atoms, 48 k-points, 486-point k-mesh for the density of states): 2.3 min on 16 vCPUs (AMD EPYC)."]}}